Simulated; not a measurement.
{"formula": "Mn3O4", "space_group": "C2/m", "property": "a calculation that gave no result", "of": {"calculation": "magnetocrystalline anisotropy", "settings": {"functional": "r2SCAN", "self-consistent": false}}, "method": {"name": "magnetocrystalline anisotropy, for the crystal as relaxed in r²SCAN+U (U = 1.7 eV on Mn)", "program": "dft"}, "notes": ["The remaining notes are on the crystal's structure and ground state.", "In our tests on oxides, the gap in r²SCAN with a U missed measured ones by 0.5 eV on average, and was about as often too wide as too narrow.", "r²SCAN+U can choose the wrong magnetic order, or give one to a crystal that really has none."], "structure": {"cell": {"a": 10.363, "b": 6.081, "c": 6.094, "beta": 125.53}, "sites": [["Mn", "2a", 0, 0, 0], ["Mn", "2c", 0, 0, 0.5], ["Mn", "4e", 0.25, 0.25, 0], ["Mn", "4i", 0.38, 0, 0.6237], ["O", "4i", 0.2226, 0, 0.7152], ["O", "4i", 0.2647, 0, 0.2121], ["O", "8j", 0.018, 0.2203, 0.7874]], "relaxed_in": "r²SCAN+U (U = 1.7 eV on Mn)", "starting_structure": "a guess, made by putting other elements into another crystal's structure, and relaxing or resizing it with learned potentials"}, "ground_state": {"method": "r²SCAN+U", "program": "dft", "energy_above_hull_meV_per_atom": 27, "magnetic_order": "ferrimagnetic"}, "notes_on_the_results": {"notes": ["The anisotropy is not settled, since the spins' response to spin–orbit coupling comes out unstable. An unstable response may be the method's fault, or the calculated collinear order may be no minimum.", "The remaining notes are on the crystal's structure and ground state.", "The crystal lies 27 meV per atom above another structure of this formula, a measured one (COD 9001963) in space group I4_1/amd."]}, "run_times": {"this_calculation": ["r²SCAN single point with force-theorem magnetic anisotropy, stopped by an error, 3 runs (14 atoms, 105 k-points, spin-polarised): 34 to 85 s each on 16 vCPUs (Intel Xeon), summing to 2.9 min."]}}